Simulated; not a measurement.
{"formula": "AgGaO(SO4)", "space_group": "C2/c", "property": "refractive index and optical absorption", "method": {"name": "r²SCAN by independent particles, moved to HSE06's gap, without excitons, local fields, phonons or spin–orbit coupling", "program": "dft", "known_error": "In our tests on 54 crystals with direct gaps over 1.2 eV, it missed the refractive index measured below the gap by 3% on average, while Abbe numbers were about a quarter too high, and absorption near the edge was often only half the measured."}, "notes": ["The onsets share the error of HSE06's gap. In our tests on 80 compounds of Cu or Ag, HSE06 missed the measured gap by 0.35 eV on average, and was usually too narrow.", "The remaining notes are on the crystal's structure and ground state.", "r²SCAN puts Cu's and Ag's filled d levels too high, so such a compound's gap is typically 0.8 to 1.5 eV too narrow, and can close."], "caution": "Some of these results are doubtful; see the notes after them.", "values": {"refractive_index_at_long_wavelengths": 1.79, "electronic_permittivity": 3.2, "refractive_index_at_589_nm": 1.81, "refractive_index_at_589_nm_by_polarisation": {"perpendicular to the bc plane": 1.78, "along c": 1.82, "along b": 1.82}, "birefringence_at_long_wavelengths": 0.043, "birefringence_at_589_nm": 0.045, "abbe_number": 57, "onset_of_direct_absorption_at_1_per_μm_eV": 4.91, "onset_above_band_gap_eV": 0.98, "onset_of_direct_absorption_at_10_per_μm_eV": 6.74, "direct_absorption_at_589_nm_per_μm": 0, "efficiency_of_an_ideal_solar_cell_0.5_μm_thick_by_direct_absorption_percent": 0.0}, "structure": {"cell": {"a": 6.887, "b": 8.817, "c": 6.715, "beta": 113.78}, "sites": [["Ag", "4e", 0, 0.3317, 0.25], ["Ga", "4a", 0, 0, 0], ["S", "4e", 0, 0.6816, 0.25], ["O", "4e", 0, 0.0709, 0.25], ["O", "8f", 0.0926, 0.2205, 0.6299], ["O", "8f", 0.1667, 0.4166, 0.9059]], "relaxed_in": "r²SCAN", "starting_structure": "a calculated one from the Alexandria database"}, "ground_state": {"method": "r²SCAN", "program": "dft", "energy_above_hull_meV_per_atom": 73, "magnetic_order": "none"}, "notes_on_the_results": {"notes": ["Every transition is moved up by 1.37 eV, which makes the least direct gap 4.05 eV, as in HSE06. The band gap in HSE06 is 3.93 eV, and without phonons nothing is absorbed between the two.", "The transition across r²SCAN's least direct gap, at Γ, is forbidden or nearly so: its Kane energy 2|p|²/m is under 0.01 eV. The first transition at that point whose mean Kane energy is 1 eV or more lies 2.64 eV higher.", "Direct absorption that is under 1 per μm, but can still matter in a thick piece, begins at the least direct gap of 4.05 eV.", "Some polarisation reaches 1 per μm at 4.49 eV, and at 5.64 eV all of them do, a spread of 1.16 eV. The first polarisation lies along b and the last along c, 90° apart.", "Up to 11 eV, the mean ε₂, smoothed by 0.1 eV, has a peak of 3.6 at 9.8 eV.", "Spin–orbit coupling, which is left out, narrows the band gap by 0.05 eV, and may move the onsets by as much."]}, "run_times": {"this_property": ["HSE06 single point with band energies (16 atoms, 48 k-points, bands at 5 k-points): 20 s on 16 vCPUs (AMD EPYC).", "r²SCAN single point with independent-particle optics (16 atoms, 100 k-points, 112 bands, k·p interpolation between the k-points): 50 s on 4 vCPUs (AMD EPYC).", "r²SCAN single point with independent-particle optics (16 atoms, 100 k-points, 1 k-point for the optics, 25 empty bands): 22 s on 4 vCPUs (AMD EPYC).", "Together these used 10 vCPU-minutes."]}}